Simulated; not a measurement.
{"formula": "Na2CrZrSe4", "space_group": "P2/m", "property": "relaxed structure and formation energy", "method": {"name": "r²SCAN", "program": "dft", "known_error": "On magnetic metals in our tests, it missed measured formation enthalpies by 0.08 eV per atom and volumes by 2% on average. Its competing phases and elements may have used any of our builds. Put on one zero, their energies agreed within 0.13 meV per atom in nine of ten, but about one magnetic run in fifty ended in another state."}, "notes": ["A learned potential took the relaxation's first steps, and DFT finished it. No distortion of lower symmetry was looked for, except any that an order of spins or orbitals brings, so the crystal may be unstable against one.", "The hull is built from a list of measured and predicted phases of these elements, in the same method. Most of those were relaxed by a learned potential and then loosely by DFT, which in a few left the potential's cell as it was.", "In our tests the cohesive energies of 22 transition metals missed by 0.4 eV per atom on average, and a compound carries its elements' errors in proportion.", "The states at the Fermi level are averaged over about 0.1 eV.", "A label such as Na1 counts that element's sites, in the structure's order.", "Our list of phases has no other structure of this formula, so none was compared.", "Without a U, r²SCAN can turn an insulating sulfide or selenide with moments into a metal, as r²SCAN did GaV₄S₈ in our tests, though most such metals had no gap in HSE06 either.", "r²SCAN can give a metal moments that are too large, or that the real one lacks, and can choose the wrong order.", "r²SCAN puts the magnetic metals Cr, Fe and Co too low in energy beside many of their compounds, so this crystal's energy above the hull may be too high."], "caution": "Some of these results are doubtful; see the notes after them.", "values": {"formation_energy_eV_per_atom": -1.315, "energy_above_hull_meV_per_atom": 28, "cohesive_energy_eV_per_atom": 4.0, "band_gap_eV": 0.0, "states_at_fermi_level_per_eV_per_atom": 0.24, "unenhanced_sommerfeld_coefficient_mJ_per_K2_per_mol_of_atoms": 0.56, "density_g_per_cm3": 4.68, "volume_Å3_per_atom": 22.39, "magnetic_order": "ferromagnetic", "kind_of_order_is_decided_in_this_method": false, "net_moment_μB_per_formula_unit": 3.99, "dimensions_of_bonding": 3, "is_polar": false, "nearest_neighbours_Å": {"Cr–Se": 2.61, "Zr–Se": 2.67, "Na–Se": 2.94}, "neighbours": {"Na1": "6 Se (2 at 2.94 and 4 at 2.95 Å) [NaSe₆ octahedron, angles 80 to 100°]", "Na2": "6 Se at 2.99 Å [NaSe₆ octahedron, angles 81 to 99°]", "Cr": "6 Se (2 at 2.61 and 4 at 2.69 Å) [CrSe₆ octahedron, angles 87 to 93°]", "Zr": "6 Se (2 at 2.67 and 4 at 2.73 Å) [ZrSe₆ octahedron, angles 86 to 94°]", "Se1": "1 Zr at 2.67 Å, 2 Cr at 2.69 Å and 3 Na (1 at 2.94 and 2 at 2.99 Å)", "Se2": "1 Cr at 2.61 Å, 2 Zr at 2.73 Å and 3 Na (2 at 2.95 and 1 at 2.99 Å)"}, "shortest_distances_of_other_pairs_Å": {"Na–Na": 3.87, "Cr–Zr": 3.87, "Cr–Cr": 3.9, "Zr–Zr": 3.9}, "lowest_mixture_of_other_formulas": [{"formula": "Na2ZrSe3", "space_group": "C2/m", "share_of_atoms": 0.75, "formation_energy_eV_per_atom": -1.549, "structure_is_from": "the Materials Project"}, {"formula": "Cr3Se4", "space_group": "C2/m", "share_of_atoms": 0.219, "formation_energy_eV_per_atom": -0.826, "structure_is_from": "the Materials Project"}, {"formula": "Cr", "share_of_atoms": 0.031}], "energy_above_that_mixture_meV_per_atom": 28}, "structure": {"cell": {"a": 6.679, "b": 3.904, "c": 7.204, "beta": 107.53}, "sites": [["Na", "1a", 0, 0, 0], ["Na", "1e", 0.5, 0.5, 0], ["Cr", "1f", 0, 0.5, 0.5], ["Zr", "1g", 0.5, 0, 0.5], ["Se", "2m", 0.2359, 0, 0.7146], ["Se", "2n", 0.2503, 0.5, 0.2823]], "relaxed_in": "r²SCAN", "before_relaxation": {"source": "a calculated one from the Alexandria database", "space_group": "P2/m", "cell": {"a": 6.695, "b": 3.878, "c": 7.322, "beta": 107.45}, "sites": [["Na", "1a", 0, 0, 0], ["Na", "1e", 0.5, 0.5, 0], ["Cr", "1f", 0, 0.5, 0.5], ["Zr", "1g", 0.5, 0, 0.5], ["Se", "2m", 0.2293, 0, 0.7098], ["Se", "2n", 0.2504, 0.5, 0.2814]]}}, "notes_on_the_results": {"notes": ["Through its 6 Se, Na1 shares edges with 6 Na, 4 Cr and 2 Zr, and corners with 6 Zr. Through its 6 Se, Na2 shares edges with 6 Na, 2 Cr and 4 Zr, and corners with 6 Cr. Through its 6 Se, Cr shares edges with 6 Na, 2 Cr and 4 Zr, and corners with 6 Na. Through its 6 Se, Zr shares edges with 6 Na, 4 Cr and 2 Zr, and corners with 6 Na.", "The formation energy is relative to bcc Na, antiferromagnetic bcc Cr, ω-Zr (lower in r²SCAN than its usual form) and trigonal Se.", "The magnetic order is undecided, since the lowest states are too close to rank with confidence.", "It has no gap, as the valence and conduction bands overlap, by at least 0.33 eV."]}, "run_times": {"relaxation_and_ground_state": ["The learned potential PET-OMat, first guess at the structure, which DFT may not use (8 atoms): 8 s on 4 vCPUs (AMD EPYC).", "r²SCAN single point (8 atoms, 54 k-points, spin-polarised): 17 s on 4 vCPUs (Intel Xeon).", "r²SCAN single point, 18 runs (spin-polarised): from 8 s (8 atoms, 250 k-points, light settings) to 79 s (32 atoms, 60 k-points, light settings) on 16 vCPUs (Intel Xeon), summing to 6.6 min.", "r²SCAN relaxation, 2 runs (spin-polarised): 21 s (8 atoms, 210 k-points, 7 steps) and 60 s (16 atoms, 252 k-points, 4 steps) on 16 vCPUs (Intel Xeon).", "r²SCAN single point with band energies, 4 runs (8 atoms, 504 k-points, spin-polarised): from 23 s (bands at 5 k-points) to 37 s (bands at 358 k-points) on 16 vCPUs (Intel Xeon), summing to 2.0 min.", "Together these used 2.7 vCPU-hours."]}}